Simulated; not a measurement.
{"formula": "Y2AuAl3", "space_group": "Cm", "property": "magnetic ground state among collinear orders", "method": {"name": "r²SCAN", "program": "dft", "known_error": "On metals with no moment on V to Ni or in an f shell in our tests, it told rightly whether a magnet has a net moment or is an antiferromagnet in 4 of 7, gave moments to 7 of 18 that have no magnetic order, and made weak magnets' moments several times too large. Its competing phases and elements may have used one too. Put on one zero, their energies agreed within 0.13 meV per atom in nine of ten, but about one magnetic run in fifty ended in another state."}, "notes": ["The moments are spins alone, and a site's is that within a sphere whose radius is about 0.4 of its atom's shortest bond.", "A label such as Y1 counts that element's sites, in the structure's order.", "The values with spin–orbit coupling rest on a further run, with no atom moved and the spins started along c. All the others leave it out.", "The polarisation is averaged over about 0.1 eV."], "caution": "Some of these results are doubtful; see the notes after them.", "structure": {"cell": {"a": 10.507, "b": 4.499, "c": 7.217, "beta": 132.28}, "sites": [["Y", "2a", 0, 0, 0], ["Y", "2a", 0.0835, 0, 0.5855], ["Au", "2a", 0.3721, 0, 0.572], ["Al", "2a", 0.3755, 0, 0.1817], ["Al", "2a", 0.6951, 0, 0.9863], ["Al", "2a", 0.7063, 0, 0.3986]], "relaxed_in": "r²SCAN", "starting_structure": "a calculated one from the Alexandria database"}, "values": {"magnetic_order": "ferromagnetic", "kind_of_order_is_decided_in_this_method": true, "net_moment_μB_per_formula_unit": 0.52, "magnetisation_T": 0.048, "site_moments_μB": {"Y1": 0.1, "Y2": 0.09}, "spin_polarisation_at_fermi_level_percent": 36, "with_spin_orbit": {"net_spin_moment_μB_per_formula_unit": 0.42}, "without_it_on_the_same_k_points": {"net_spin_moment_μB_per_formula_unit": 0.42}, "list_of_orders": [{"order": "parallel spins", "energy_meV_per_magnetic_atom": 0}, {"order": "no moments", "energy_meV_per_magnetic_atom": 3.8}]}, "ground_state": {"method": "r²SCAN", "program": "dft", "energy_above_hull_meV_per_atom": 32}, "notes_on_the_results": {"notes": ["A first run with spin–orbit coupling lost most or all of the spin moments, or their order. So the values with the coupling are from a repeat from larger moments, which ended with a free energy 0.8 meV per atom lower. The first runs, with the coupling and without it, were on the DFT code, and the repeats on 0.2.0.", "By their coarse meshes of k-points, the list's energies can be several meV off.", "DFT often gives a metal weak moments that the real one lacks, so this one's may not be real.", "This is the lowest state found from seven collinear starts. The list's distances and energies, per Y, are from rougher runs with fewer k-points, on the structure relaxed from parallel spins. With the two compared states relaxed and with the full k-points, the best other state lies 4.9 meV per Y higher."]}}